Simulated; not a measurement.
{"formula": "Ta4Mo3Fe", "space_group": "Pmmm", "property": "magnetocrystalline anisotropy and orbital moments", "method": {"name": "r²SCAN with spin–orbit coupling, in the projected form, by second variation, summed by tetrahedra", "program": "dft", "known_error": "On 20 ferromagnetic metals in our tests, given their measured structures and orders, it had the measured easy direction for 16 and the anisotropy constant within a factor of two for 10, but another order can reverse its sign. r²SCAN has no unique form for spins that can tilt. On 60 random magnets with small cells, in the DFT code but with smearing, older PAW data and coarser k-meshes, the spin–orbit part in its multicollinear form, which we trust less, differed from the projected form's by a median of 21%, and had the other sign for 6. In the projected form, second variation came within 10% of self-consistent runs for 56 of the 58 of those that had both."}, "notes": ["With so heavy an element, second variation can be a third off a self-consistent result.", "The anisotropy is for 0 K, and includes the dipolar energy. We haven't tested the orbital moments against measurements.", "An element's sites are numbered as they come in the structure.", "The remaining notes are on the crystal's structure and ground state.", "r²SCAN puts the magnetic metals Cr, Fe and Co too low in energy beside many of their compounds, so one that has been made can seem unstable, most of all where that element is among its competing phases.", "r²SCAN can give a metal moments that are too large, or that the real one lacks, and can choose the wrong order."], "values": {"anisotropy_constant_MJ_per_m3": 0.32, "anisotropy_energy_meV_per_magnetic_atom": 0.26, "easy_axis": "c", "hard_axis": "a", "direction_is_clear_of_the_k_point_error": true, "orbital_moments_μB": {"spins along c": {"Ta2": -0.017, "Ta3": -0.011, "Mo2": 0.003, "Fe": 0.075}, "spins along b": {"Ta2": -0.013, "Ta3": -0.009, "Mo2": 0.001, "Fe": 0.063}}}, "structure": {"cell": {"a": 3.198, "b": 4.499, "c": 8.962}, "sites": [["Ta", "1a", 0, 0, 0], ["Ta", "1c", 0, 0, 0.5], ["Ta", "2r", 0, 0.5, 0.2568], ["Mo", "1f", 0.5, 0.5, 0], ["Mo", "2s", 0.5, 0, 0.2557], ["Fe", "1h", 0.5, 0.5, 0.5]], "relaxed_in": "r²SCAN", "starting_structure": "a calculated one from the Alexandria database"}, "ground_state": {"method": "r²SCAN", "program": "dft", "energy_above_hull_meV_per_atom": 29, "magnetic_order": "antiferromagnetic"}, "notes_on_the_results": {"notes": ["In the calculated order, spins are parallel out to 7.82 Å, and opposed in all of the Fe–Fe pairs at 8.96 Å and in none at 9.00 Å. The real crystal's pattern can be another.", "Spin–orbit coupling is added to the collinear state by second variation. In r²SCAN the spin moments within atomic spheres are Ta2 ±0.23, Ta3 ±0.14, Mo2 ±0.06, Fe ±1.69 μB.", "The easiest direction is c. Spins along b cost 0.260 meV per magnetic atom more, and along a, the hardest, 1.117. The barrier between the first two is K = 0.324 MJ/m³, to within about 0.106 from the k-points and how they are summed.", "In meV per magnetic atom, the energy along b less that along c is made of +0.233 from spin–orbit coupling in second variation with smearing, +0.031 from removing the smearing and −0.003 from the dipolar fields between the atoms (without a sample's shape). Half the change in each element's spin–orbit energy is Ta +0.122, Mo +0.168, Fe +0.051. That splits what two elements cause together equally between them, and would add up to the first part if second order were exact. Here the shares add up to +0.340, which is far from it, so they are at best a rough guide to which element causes the anisotropy.", "Orbital moments are means over a site's atoms, projected on orthogonalised (Löwdin) atomic orbitals, in second variation, and positive where parallel to the atom's spin.", "The dipolar part is summed over the spin density of the run without spin–orbit coupling. It leaves out each atom's field on itself, taking an atom to be all the points that lie nearest to it.", "In its projected form, r²SCAN sees the spin density only along the direction that is being tested, so a tilt of the spins away from that direction has no exchange field.", "The finest k-mesh has 4,536 points. The directions' energies are summed on it by tetrahedra, which have no smearing but converge more slowly with the k-mesh. The density, the spin and orbital moments and the elements' shares have a Gaussian smearing of 0.1 eV. The PAW data and the cutoff, of 561 eV, are the defaults of the DFT code."]}, "run_times": {"this_property": ["r²SCAN single point (16 atoms, 168 k-points, spin-polarised): 1.7 min on 8 vCPUs (Intel Xeon).", "NumPy and SciPy, dipolar sum over the spin density: 13 s on 8 vCPUs (Intel Xeon).", "r²SCAN single point with force-theorem magnetic anisotropy, continued from the converged state, 2 runs (16 atoms, 168 k-points, spin-polarised): 17 min (1,344-point k-mesh for the non-self-consistent bands) and 39 min (4,536-point k-mesh for the non-self-consistent bands) on 8 vCPUs (Intel Xeon).", "Together these used 7.7 vCPU-hours."]}}